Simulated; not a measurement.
{"formula": "Os4Al13", "space_group": "C2/m", "property": "relaxed structure and formation energy", "method": {"name": "r²SCAN", "program": "our DFT code", "known_error": "On alloys and other crystals with few anions or none in our tests, it missed measured formation enthalpies by 0.05 eV per atom and volumes by 1.5% on average. Its competing phases and elements may have used one too. Put on one zero, their energies agreed within 0.13 meV per atom in nine of ten, but about one magnetic run in fifty ended in another state."}, "notes": ["A learned potential took the relaxation's first steps, and DFT finished it. No distortion of lower symmetry was looked for, except any that an order of spins or orbitals brings, so the crystal may be unstable against one.", "The values with spin–orbit coupling rest on a further run, with no atom moved. All the others leave it out. In our tests on six compounds, our DFT code and VASP differed by 0.01 eV per atom on average in the coupling's effect on the formation energy.", "The hull is built from a list of measured and predicted phases of these elements, in the same method. Most of those were relaxed by a learned potential and then loosely by DFT, which in a few left the potential's cell as it was.", "In our tests the cohesive energies of 22 transition metals missed by 0.4 eV per atom on average, and a compound carries its elements' errors in proportion.", "The states at the Fermi level are averaged over about 0.1 eV.", "A label such as Os1 counts that element's sites, in the structure's order.", "The formation energy is relative to hcp Os and fcc Al.", "Our list of phases has no other structure of this formula, so none was compared."], "structure": {"cell": {"a": 17.587, "b": 4.21, "c": 7.801, "beta": 115.99}, "sites": [["Os", "4i", 0.2054, 0, 0.7079], ["Os", "4i", 0.4906, 0, 0.1947], ["Al", "2a", 0, 0, 0], ["Al", "4i", 0.0869, 0, 0.7957], ["Al", "4i", 0.0885, 0, 0.3655], ["Al", "4i", 0.241, 0, 0.3831], ["Al", "4i", 0.2948, 0, 0.0829], ["Al", "4i", 0.3701, 0, 0.8414], ["Al", "4i", 0.4145, 0, 0.4321]], "relaxed_in": "r²SCAN", "before_relaxation": {"source": "a calculated one from the Materials Project", "space_group": "C2/m", "cell": {"a": 17.568, "b": 4.207, "c": 7.797, "beta": 116.02}, "sites": [["Os", "4i", 0.2055, 0, 0.7078], ["Os", "4i", 0.4906, 0, 0.195], ["Al", "2a", 0, 0, 0], ["Al", "4i", 0.0868, 0, 0.7952], ["Al", "4i", 0.0885, 0, 0.3655], ["Al", "4i", 0.241, 0, 0.3827], ["Al", "4i", 0.2949, 0, 0.0829], ["Al", "4i", 0.3701, 0, 0.8416], ["Al", "4i", 0.4143, 0, 0.4321]]}}, "values": {"formation_energy_eV_per_atom": -0.501, "energy_above_hull_meV_per_atom": 0, "cohesive_energy_eV_per_atom": 5.16, "band_gap_eV": 0.0, "states_at_fermi_level_per_eV_per_atom": 0.27, "unenhanced_sommerfeld_coefficient_mJ_per_K2_per_mol_of_atoms": 0.63, "density_g_per_cm3": 7.11, "volume_Å3_per_atom": 15.27, "magnetic_order": "none", "formation_energy_with_spin_orbit_eV_per_atom": -0.489, "band_gap_with_spin_orbit_eV": 0.0, "states_at_fermi_level_with_spin_orbit_per_eV_per_atom": 0.26, "dimensions_of_bonding": 3, "is_polar": false, "nearest_neighbours_Å": {"Os–Al": 2.46, "Al–Al": 2.58}, "neighbours": {"Os1": "11 Al at 2.46 to 2.86 Å", "Os2": "10 Al at 2.53 to 2.72 Å", "Al1": "8 Al (2 at 2.58, 2 at 2.65 and 4 at 2.95 Å) and 4 Os at 2.64 Å", "Al2": "3 Os (1 at 2.46 and 2 at 2.53 Å) and 6 Al at 2.65 to 2.82 Å", "Al3 and Al5": "3 Os at 2.56 to 2.68 Å and 7 Al at 2.58 to 2.93 Å", "Al4": "3 Os (2 at 2.53 and 1 at 2.86 Å) and 8 Al (7 at 2.63 to 2.90 and 1 at 3.29 Å)", "Al6": "3 Os (1 at 2.59, 1 at 2.61 and 1 at 2.64 Å) and 10 Al at 2.74 to 3.34 Å", "Al7": "7 Al at 2.61 to 2.90 Å and 4 Os (1 at 2.65, 1 at 2.72 and 2 at 2.84 Å)"}, "shortest_distances_of_other_pairs_Å": {"Os–Os": 3.2}, "lowest_mixture_of_other_formulas": [{"formula": "OsAl3", "space_group": "P6_3/mmc", "share_of_atoms": 0.863, "formation_energy_eV_per_atom": -0.515, "structure_is_from": "Alexandria"}, {"formula": "OsAl6", "space_group": "Cmcm", "share_of_atoms": 0.137, "formation_energy_eV_per_atom": -0.297, "structure_is_by_analogy": true}], "energy_above_that_mixture_meV_per_atom": -15}, "measured": ["Measured: band gap 0 eV (a metal, no gap)."], "notes_on_the_results": {"notes": ["The relaxed crystal is itself among the listed phases, one from the Materials Project, and the Materials Project or the COD lists a sample in its space group.", "No moments survive from a start with parallel spins."]}, "run_times": {"relaxation_and_ground_state": ["Our DFT code, r²SCAN single point (17 atoms, 40 k-points, spin-polarised): 17 s on 4 vCPUs (AMD EPYC).", "Our DFT code, r²SCAN single point, 3 runs (17 atoms): from 8 s (135 k-points, spin-polarised, light settings) to 12 s (384 k-points) on 16 vCPUs (AMD EPYC), summing to 28 s.", "Our DFT code, r²SCAN relaxation (17 atoms, 160 k-points, 5 steps): 13 s on 16 vCPUs (AMD EPYC).", "Our DFT code, r²SCAN single point with band energies (17 atoms, 200 k-points, bands at 282 k-points): 29 s on 16 vCPUs (Intel Xeon).", "Our DFT code, r²SCAN single point with density of states (17 atoms, 80 k-points, 640-point k-mesh for the density of states): 15 s on 16 vCPUs (AMD EPYC).", "Our DFT code, r²SCAN+SOC single point with density of states (17 atoms, 80 k-points, 640-point k-mesh for the density of states): 38 s on 16 vCPUs (AMD EPYC).", "Together these used 34 vCPU-minutes."]}}